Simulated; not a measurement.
{"formula": "Fe6Ni5Pd", "space_group": "Cmmm", "property": "Bader charges", "method": {"name": "r²SCAN, with Bader's analysis of the density", "program": "our DFT code", "known_error": "In our tests on over 100 crystals, our DFT code's and VASP's mean charges of an element differed by 0.01 e in the median, and by about 0.3 e at most, in perchlorates, where our DFT code's match a calculation with all the electrons."}, "notes": ["Sites are numbered by element in the order of the structure's list, and are given only where an element's atoms differ by 0.05 e or more.", "A Bader charge is not an oxidation state: in a salt it's usually smaller, and in an alloy it also counts how the atoms share the space.", "Our own script averages the atoms' charges, and gives any maximum of the density on a bond between two like atoms of a non-metal or metalloid to those atoms.", "Electrons between the atoms, as in an electride, count as an atom's unless the density has a maximum there.", "The remaining notes are on the crystal's structure and ground state.", "r²SCAN puts the magnetic metals Cr, Fe and Co too low in energy beside many of their compounds, so one that has been made can seem unstable, most of all where that element is among its competing phases.", "r²SCAN can give a metal moments that are too large, or that the real one lacks, and can choose the wrong order."], "structure": {"cell": {"a": 3.584, "b": 10.786, "c": 7.192}, "sites": [["Fe", "4k", 0, 0, 0.2396], ["Fe", "8n", 0, 0.3305, 0.2448], ["Ni", "2b", 0.5, 0, 0], ["Ni", "4i", 0, 0.1668, 0], ["Ni", "4j", 0, 0.1708, 0.5], ["Pd", "2c", 0.5, 0, 0.5]], "relaxed_in": "r²SCAN", "starting_structure": "a calculated one from the Alexandria database"}, "values": {"mean_charges_e": {"Fe": 0.36, "Ni": -0.29, "Pd": -0.71}, "charges_of_unlike_sites_e": {"Ni1": -0.33, "Ni2": -0.33, "Ni3": -0.23}, "mean_basin_volumes_Å3": {"Fe": 10.8, "Ni": 11.8, "Pd": 15.7}}, "ground_state": {"method": "r²SCAN", "program": "our DFT code", "energy_above_hull_meV_per_atom": 15, "magnetic_order": "ferromagnetic"}, "run_times": {"this_property": ["Our DFT code, r²SCAN single point with Bader charges (12 atoms, 750 k-points, spin-polarised): 93 s on 16 vCPUs (AMD EPYC)."]}}